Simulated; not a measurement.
{"formula": "Mn4CrSe8", "space_group": "R-3m", "property": "magnetic ground state among collinear orders", "method": {"name": "r²SCAN", "program": "dft", "known_error": "On metals of V to Ni other than oxides and halides in our tests, it told rightly whether a magnet has a net moment or is an antiferromagnet in 82 of 96, made strong magnets' net moments 14% too large on average, and gave moments to 13 of 22 that have no magnetic order. Its competing phases and elements may have used any of our builds. Put on one zero, their energies agreed within 0.13 meV per atom in nine of ten, but about one magnetic run in fifty ended in another state."}, "notes": ["The moments are spins alone, and a site's is that within a sphere whose radius is about 0.4 of its atom's shortest bond.", "A label such as Mn1 counts that element's sites, in the structure's order.", "The polarisation is averaged over about 0.1 eV.", "Without a U, r²SCAN can turn an insulating sulfide or selenide with moments into a metal, as r²SCAN did GaV₄S₈ in our tests, though most such metals had no gap in HSE06 either.", "r²SCAN can give a metal moments that are too large, or that the real one lacks, and can choose the wrong order."], "caution": "Some of these results are doubtful; see the notes after them.", "values": {"magnetic_order": "ferromagnetic", "kind_of_order_is_decided_in_this_method": true, "net_moment_μB_per_formula_unit": 18.0, "magnetisation_T": 0.75, "site_moments_μB": {"Mn1": 4.25, "Mn2": 3.57, "Cr": 3.23, "Se1": -0.18, "Se2": -0.12}, "spin_polarisation_at_fermi_level_percent": 100, "whole_band_gap_of_the_insulating_spin_eV": 0.81, "list_of_orders": [{"order": "parallel spins", "energy_meV_per_magnetic_atom": 0}, {"order": "spins opposed in 1/3 of the Mn1–Mn2 pairs at 3.65 Å, 1/3 of the Cr–Mn2 pairs at 3.68 Å and none of the Cr–Mn1 pairs at 5.19 Å", "energy_meV_per_magnetic_atom": 33}, {"order": "spins opposed in all of the Mn1–Mn2 pairs at 3.65 Å, all of the Cr–Mn2 pairs at 3.68 Å and none of the Cr–Mn1 pairs at 5.19 Å", "energy_meV_per_magnetic_atom": 37}, {"order": "spins opposed in all of the Mn1–Mn2 pairs at 3.65 Å, none of the Cr–Mn2 pairs at 3.68 Å and all of the Cr–Mn1 pairs at 5.19 Å", "energy_meV_per_magnetic_atom": 77}, {"order": "Cr opposed to Mn (spins opposed in none of the Mn1–Mn2 pairs at 3.65 Å, all of the Cr–Mn2 pairs at 3.68 Å and all of the Cr–Mn1 pairs at 5.19 Å) (2.6 μB on Cr)", "energy_meV_per_magnetic_atom": 98}]}, "structure": {"cell": {"a": 7.297, "c": 18.141}, "sites": [["Mn", "3a", 0, 0, 0], ["Mn", "9e", 0.5, 0, 0], ["Cr", "3b", 0, 0, 0.5], ["Se", "6c", 0, 0, 0.2573], ["Se", "18h", 0.1608, 0.8392, 0.586]], "relaxed_in": "r²SCAN", "starting_structure": "a calculated one from the Alexandria database"}, "ground_state": {"method": "r²SCAN", "program": "dft", "energy_above_hull_meV_per_atom": 34}, "notes_on_the_results": {"notes": ["By their coarse meshes of k-points, the list's energies can be several meV off.", "The pairs that Se bridges at over 140° are Cr–Se–Mn at 5.19 Å (176°).", "This is the lowest state found from ten collinear starts. The list's distances and energies, per Mn or Cr atom, are from rougher runs with fewer k-points, on the structure relaxed from parallel spins. With the two compared states relaxed and with the full k-points, the best other state lies 32 meV per Mn or Cr atom higher. The list leaves out further states, from +65 up.", "The Mn ions lie on a symmetry axis and, by a rough count from the net moment, may have their d level partly filled, and no run started from a Jahn–Teller distortion that alternates from ion to ion. So r²SCAN could have missed a gap that needs such a distortion, or an order of the orbitals or charges.", "It is a half-metal, with its gap in the minority spin."]}}